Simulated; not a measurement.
{"fragment": "AlH3", "formula": "AlH3", "face": "NiAl(110)", "about": "Part of a network of reactions for the thermal atomic layer deposition of NiAl on itself. The slab was cut from the crystal at rev-vdW-DF2's lattice (a = 2.881 Å), and is 6.2 Å thick, with its lowest 50% of atoms held and Al and Ni outermost. In rev-vdW-DF2 it had the lowest surface energy of 8 endings of 5 low-index faces that aren't polar, each in its smallest cell, at chemical potentials midway between those of the film's equilibria with its two neighbouring solids. In rev-vdW-DF2's tests of this slab with Cl, CO and an adatom, a finer k-mesh than the energies' moved an energy of adsorption by up to 0.02 eV (1.2%), a wider cell (where the site was the same) by 0.01 eV (1.1%), and more held layers by 0.04 eV (2.9%), where the percentages are of those energies' mean size.", "method": "Plane-wave PAW DFT. rev-vdW-DF2 made the structures and vibrations, from starts that learned potentials proposed, and r²SCAN+rVV10, optB88-vdW and RPBE are single points on those structures. optB88-vdW is close kin to rev-vdW-DF2, so their agreement shows little, and RPBE has no dispersion, so it binds large fragments too weakly. A star marks what is adsorbed. Each fragment is alone in its cell on a clean face, where a film that grows is crowded and rough. Energies are electronic, with no zero-point energy unless they say so. The slab is Al32Ni32, with its lowest 32 atoms held, in a cell of 0.94 nm² by 22.5 Å, with a dipole correction. Its k-mesh is 2×2 shifted for structures and 3×3 for energies, which are extrapolated from a Gaussian smearing of 0.2 eV. Each energy had a search for lower electronic states. rev-vdW-DF2's also tested for a magnet, and the other methods have spin only where it found one. Free molecules and solids were relaxed in rev-vdW-DF2 too, in cells and meshes of their own, and each method has one cutoff for them and the slab. Atoms count as bonded within 1.22 times the sum of their covalent radii plus 0.1 Å, and hollows of different stacking aren't told apart. Wavenumbers are with the slab held still, so by the reduced mass the stretch of a bond to one of its atoms is too low, by up to about half where that atom is much the lighter.", "search": "The learned potential PET-MAD relaxed 32 starts, which were made by docking it at random sites. It then tried 16 changes to the lowest. Another learned potential relaxed 96 more starts. DFT relaxed 3 of the proposed structures.", "known_errors": ["Against 9 binding energies of H, O and small molecules on Ru, Rh and Ir, derived from measurements, the mean absolute error was 0.33 eV (29% of the mean size) in rev-vdW-DF2, 0.49 (43%) in r²SCAN+rVV10, 0.33 (29%) in optB88-vdW and 0.29 (25%) in RPBE. In rev-vdW-DF2, all of them were too strong. RPBE's error is mostly that of NH₃ and two alkanes, which it binds too weakly or not at all. In rev-vdW-DF2, 7 differences between them of over 0.2 eV (0.61 on average) were 25% off, and 100% had the right sign. So rev-vdW-DF2 missed our pass mark (0.2 eV and 25%, with differences under 50% off and 85% right in sign). Trends between faces are barely tested. No measured case had a halogen, a precursor or a large ligand, or was on Mo or a compound.", "In all 26 whole reactions that were checked against tabulated enthalpies (of metal halides, carbonyls and RuO₄), all four methods put the way from the gaseous precursor to the film too far uphill, by a mean 1.6 to 1.9 eV a molecule (47% to 57% of the mean size). Their spread doesn't show this error, and how it's shared among the steps is unknown.", "A random 75 early fragments were searched again, about three times as hard and from another seed. In rev-vdW-DF2 that found a state over 0.1 eV lower (3% of a mean formation energy) in 6 of them, by at most 0.8 eV. The larger ones among them had had about 50 to 65 starts on PET-MAD, where later ones have 112."], "first_starts_that_became_something_else_on_PET-MAD": {"AlH2* + H*": 5, "AlH* + 2 H*": 2, "Al* + 3 H*": 1}, "adsorption_energy_eV": {"reaction": "AlH3(g) → AlH3*", "rev-vdW-DF2": -2.12, "r²SCAN+rVV10": -2.52, "optB88-vdW": -2.01, "RPBE": -1.62, "range": "0.90 eV, 44% of their mean size (0.51 eV without RPBE)", "signs": "agree"}, "formation_energy_eV": {"reaction": "Al(solid) + 1.5 H2(g) → AlH3*", "rev-vdW-DF2": -0.74, "r²SCAN+rVV10": -0.97, "optB88-vdW": -0.81, "RPBE": -0.32, "range": "0.65 eV, 92% of their mean size (0.23 eV without RPBE)", "signs": "agree"}, "desorption": {"about": "Whole, by detailed balance with an ideal gas, assuming that every collision sticks with no barrier, on 15 sites a nm². It may react sooner. The adsorbate's atoms vibrate harmonically on a rigid slab, with imaginary modes and those under 50 cm⁻¹ raised to that, which understates the entropy of what is loosely bound.", "°C": [200, 300, 400], "rev-vdW-DF2_zero_point_change_on_adsorbing_eV": 0.09, "free_energy_of_adsorption_at_10_Pa_eV": {"rev-vdW-DF2": [-0.89, -0.64, -0.4], "r²SCAN+rVV10": [-1.29, -1.04, -0.8], "optB88-vdW": [-0.78, -0.53, -0.29], "RPBE": [-0.39, -0.14, 0.1]}, "log10_rate_constant_per_s": {"rev-vdW-DF2": [-5.3, -1.5, 1.1], "r²SCAN+rVV10": [-9.5, -5.0, -1.9], "optB88-vdW": [-4.1, -0.6, 1.9], "RPBE": [0.1, 2.9, 4.9], "range": [9.6, 7.9, 6.8], "range_without_RPBE": [5.4, 4.4, 3.8]}}, "in_rev-vdW-DF2": {"bonded": "Al to 2 Al and 2 Ni; H to 1 Ni; H to 1 Al", "bonds_to_the_slab_Å": {"Al1–Ni(s)": [2.42, 2.48], "Al1–Al(s)": [2.64, 2.97], "H2–Ni(s)": [1.56], "H3–Al(s)": [1.77]}, "own_bonds_Å": {"Al1–H2": 1.85, "Al1–H3": 1.75, "Al1–H4": 1.58}, "bader_charge_e": -0.01, "bader_charges_e": {"Al1": 1.96, "H2": -0.46, "H3": -0.83, "H4": -0.68}, "work_function_eV": {"clean": 4.89, "with_it": 4.96}, "d_band_centre_of_the_bonded_atoms_when_clean_eV": -1.53, "largest_move_of_a_slab_atom_Å": 0.15, "wavenumbers_cm-1": "151 185 279 330 416 447 590 925 1234 1255 1584 1885", "poses_and_their_eV_above_it_on_the_structures_mesh": [["Al to 2 Al and 2 Ni; H to 1 Ni; H to 1 Al", 0.0], ["Al to 2 Al and 2 Ni; H to 1 Ni (×2)", 0.04], ["Al to 2 Al and 2 Ni; H to 1 Ni (×2)", 0.05]], "structure_Å": "Al1 0.00 0.00 1.84; H2 0.90 1.58 1.50; H3 1.49 -0.92 1.83; H4 -0.51 0.09 3.34; Al(s) 1.65 -1.05 0.07; Al(s) -1.82 1.41 -0.04; Ni(s) -0.95 -0.93 -0.18; Ni(s) 0.71 1.44 -0.05"}, "run_times": ["a search for a fragment's poses with the learned potential PET-MAD (68 atoms): 139 s on 16 vCPUs (AMD EPYC).", "relaxations with a learned potential, and not DFT (68 atoms): 12 s on one shared H100.", "rev-vdW-DF2 relaxation of a slab, 4 runs (64 to 68 atoms): 23 to 53 s each on 16 vCPUs (AMD EPYC).", "rev-vdW-DF2 single point on a slab, with a search for lower electronic states, 3 runs (64 to 68 atoms): 11 to 176 s each on 16 vCPUs (AMD EPYC).", "r²SCAN+rVV10 single point on a slab, with a search for lower electronic states, 2 runs (64 to 68 atoms): 71 to 104 s each on 16 vCPUs (AMD EPYC).", "optB88-vdW single point on a slab, with a search for lower electronic states, 2 runs (64 to 68 atoms): 18 to 28 s each on 16 vCPUs (AMD EPYC).", "RPBE single point on a slab, with a search for lower electronic states, 2 runs (64 to 68 atoms): 17 to 26 s each on 16 vCPUs (AMD EPYC).", "rev-vdW-DF2 force constants of an adsorbate by finite differences in the DFT code (68 atoms): 192 s on 16 vCPUs (AMD EPYC)."]}